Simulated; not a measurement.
{"formula": "LiAuCl4", "space_group": "C2/c", "property": "relaxed structure and formation energy", "method": {"name": "r²SCAN+rVV10", "program": "dft", "known_error": "On layered crystals in our tests, it missed measured formation enthalpies by 0.08 eV per atom and volumes by 1.9% on average. Its competing phases and elements may have used any of our builds. Put on one zero, their energies agreed within 0.13 meV per atom in nine of ten, but about one magnetic run in fifty ended in another state."}, "notes": ["The values with spin–orbit coupling rest on a further run, with no atom moved. All the others leave it out.", "The hull is built from a list of measured and predicted phases of these elements, in the same method. Most of those were relaxed by a learned potential and then loosely by DFT, which in a few left the potential's cell as it was.", "In our tests the cohesive energies of 22 transition metals missed by 0.4 eV per atom on average, and a compound carries its elements' errors in proportion.", "A label such as Cl1 counts that element's sites, in the structure's order.", "The formation energy is relative to bcc Li, fcc Au and Cl₂ molecules.", "In our tests on compounds of Rh, Ir, Pd, Pt or Au with oxygen or a halogen, the gap in r²SCAN+rVV10 was typically 30 to 50% narrower than HSE06's, which may itself be too wide."], "caution": "Some of these results are doubtful; see the notes after them.", "values": {"formation_energy_eV_per_atom": -1.052, "energy_above_hull_meV_per_atom": 0, "cohesive_energy_eV_per_atom": 2.83, "band_gap_eV": 1.64, "gap_is_direct": false, "least_direct_gap_eV": 1.72, "density_g_per_cm3": 4.2, "volume_Å3_per_atom": 22.78, "magnetic_order": "none", "formation_energy_with_spin_orbit_eV_per_atom": -1.061, "band_gap_with_spin_orbit_eV": 1.64, "least_direct_gap_with_spin_orbit_eV": 1.69, "dimensions_of_bonding": 2, "is_polar": false, "nearest_neighbours_Å": {"Au–Cl": 2.31, "Li–Cl": 2.51}, "neighbours": {"Li": "6 Cl (2 at 2.51, 2 at 2.56 and 2 at 2.64 Å) [LiCl₆ octahedron, angles 80 to 100°]", "Au": "6 Cl (4 at 2.31 and 2 at 3.27 Å) [AuCl₄ square]", "Cl1": "1 Au at 2.31 Å and 2 Li at 2.56 and 2.64 Å", "Cl2": "2 Au at 2.31 and 3.27 Å and 1 Li at 2.51 Å"}, "shortest_distances_of_other_pairs_Å": {"Li–Au": 3.53, "Li–Li": 3.8, "Au–Au": 3.8}, "lowest_mixture_of_other_formulas": [{"formula": "AuCl3", "space_group": "P2_1/c", "share_of_atoms": 0.667, "formation_energy_eV_per_atom": -0.454, "structure_is_from": "the Materials Project"}, {"formula": "LiCl", "space_group": "Fm-3m", "share_of_atoms": 0.333, "formation_energy_eV_per_atom": -2.126, "structure_is_from": "the Materials Project"}], "energy_above_that_mixture_meV_per_atom": -40}, "structure": {"cell": {"a": 12.579, "b": 3.804, "c": 12.622, "beta": 115.18}, "sites": [["Li", "4e", 0, 0.417, 0.25], ["Au", "4a", 0, 0, 0], ["Cl", "8f", 0.1114, 0.0685, 0.8959], ["Cl", "8f", 0.1365, 0.3151, 0.1543]], "relaxed_in": "r²SCAN+rVV10", "before_relaxation": {"source": "a calculated one, made by putting other elements into a structure from the Materials Project or the Crystallography Open Database and relaxing it with the learned potential PET-OMat", "space_group": "C2/c", "cell": {"a": 13.853, "b": 4.257, "c": 13.033, "beta": 113.72}, "sites": [["Li", "4e", 0, 0.2502, 0.25], ["Au", "4a", 0, 0, 0], ["Cl", "8f", 0.1067, 0.084, 0.9039], ["Cl", "8f", 0.1139, 0.2924, 0.1499]]}}, "notes_on_the_results": {"notes": ["DFT reaches this structure both by itself and after a learned potential has taken the relaxation's first steps. No distortion of lower symmetry was looked for, except any that an order of spins or orbitals brings, so the crystal may be unstable against one.", "The crystal's relaxation moved far from the starting structure.", "Through its 6 Cl, Li shares edges with 2 Li and 4 Au. Through its 6 Cl, Au shares edges with 4 Li and 2 Au.", "The strongest bonds, judged by their lengths, form layers, and the shortest contact between those is Cl–Cl at 3.43 Å.", "Another structure of this formula, one built by analogy with a form of CuAuCl₄, in space group C2/c too, lies 2 meV per atom above the crystal, which counts as a tie, and its volume is about 3% larger.", "No moments survive from a start with parallel spins.", "The band gap is indirect, from Γ to the zone-boundary point k = (1, 0, 0). The least direct gap lies at the zone-boundary point k = (1, 0, 0). Here k is in the reciprocal axes of the conventional cell."]}, "run_times": {"relaxation_and_ground_state": ["r²SCAN+rVV10 single point, 3 runs (12 atoms): from 9 s (25 k-points) to 25 s (36 k-points, spin-polarised) on 4 vCPUs (Intel Xeon), summing to 53 s.", "r²SCAN+rVV10 relaxation, 3 runs (12 atoms): from 11 s (25 k-points, 7 steps) to 14 s (36 k-points, 8 steps) on 16 vCPUs (Intel Xeon), summing to 36 s.", "r²SCAN+rVV10 relaxation (12 atoms, 25 k-points, 4 steps): 14 s on 4 vCPUs (Intel Xeon).", "r²SCAN+rVV10 single point with band energies (12 atoms, 36 k-points, bands at 98 k-points): 6 s on 16 vCPUs (Intel Xeon).", "r²SCAN+rVV10 single point with band energies, 2 runs (12 atoms, 36 k-points): 13 s (bands at 15 k-points) and 16 s (bands at 20 k-points) on 4 vCPUs (Intel Xeon).", "r²SCAN+rVV10+SOC single point with band energies (12 atoms, 25 k-points, bands at 13 k-points): 7 s on 16 vCPUs (Intel Xeon).", "Together these used 19 vCPU-minutes."]}}